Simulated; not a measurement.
{"formula": "Ru", "space_group": "P6_3/mmc", "property": "the bulk modulus, at the volume where the RPA's energy is least", "method": {"name": "the RPA on the bulk modulus, starting from the crystal as relaxed in r²SCAN", "program": "VASP 6.6.1; our DFT code", "by_quantity": ["bulk modulus: RPA"], "in_general": "Exact exchange plus correlation in the random-phase approximation (RPA), on r²SCAN's orbitals, at five volumes, without vibrations. The ground state's own method gives the curve's shape. Against measurements listed by Goldzak et al. (2022) and Levämäki et al. (2014), it missed on average by 2% for seven simple insulators, 4% for ten nonmagnetic transition metals and 7% for five soft metals. r²SCAN missed by 3, 8 and 6%. VASP gives the exchange and correlation energies, or our DFT code for a soft metal, and in a check the other repeats them. Our own scripts choose the cells, combine and extrapolate the runs, and fit the curve.", "caveats": ["The error is judged from the energies' scatter and their changes with the settings, and from the error of the volume, on which a modulus depends steeply. It leaves out the RPA's own error."]}, "notes": ["The error is judged from the energies' scatter and their changes with the settings, and from the error of the volume, on which a modulus depends steeply. It leaves out the RPA's own error. The calculations went as far as 196 k-points."], "structure": {"cell": {"a": 2.704, "c": 4.261}, "sites": [["Ru", "2c", "1/3", "2/3", 0.25]], "relaxed_in": "r²SCAN", "starting_structure": "a measured one from the Crystallography Open Database"}, "values": {"bulk_modulus_by_the_RPA_in_GPa": 320}, "notes_on_the_results": {"notes": ["VASP calculated the energy by the RPA, with exact exchange, on r²SCAN's orbitals, at 11.05, 12.21, 13.49, 14.91 and 16.48 Å³ per atom. The cell's shape changes as it does under a slight pressure in r²SCAN.", "Bulk modulus by the RPA: 320 ± 18 GPa, at zero pressure and without vibrations. That is at 13.63 Å³ per atom, where its energy is least.", "From the same cells r²SCAN gives 338 GPa, at its own 13.49 Å³ per atom, and 321 at the RPA's volume. The two methods' own moduli differ by no more than the error, so this doesn't settle which is the larger.", "At those volumes the RPA's energy lies 734, 186, 0, 100 and 407 meV per atom above the lowest of them, and r²SCAN's figures are 685, 156, 0, 130 and 471.", "r²SCAN's curve is scaled and tilted to fit the RPA's energies, which scatter about it by 1.7 meV per atom. The symmetry is kept, so nothing here tests whether the crystal is stable."], "on_the_method": {"uncertainty_of_the_calculation": {"bulk modulus": "17 GPa"}}}, "run_times": {"this_calculation": ["Our DFT code, r²SCAN relaxation in a fixed cell, 7 runs (2 atoms, 9,216 k-points, 1 step): 7 to 13 s each on 4 vCPUs (AMD EPYC), summing to 65 s."]}}